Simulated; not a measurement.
{"formula": "LaBiTe", "space_group": "P4/nmm", "property": "band gap", "method": {"name": "HSE06, without phonons or spin–orbit coupling, but for the values that name the coupling", "program": "dft", "known_error": "In our tests HSE06 closed several narrow gaps, of up to 0.3 eV, and an optical one of 0.75 eV. A zero can also be false where the real crystal has a lower symmetry."}, "notes": ["The calculation keeps the crystal's symmetry, so it could miss a gap that needs orbitals or charges to order, or atoms to pair."], "values": {"band_gap_eV": 0.0, "band_gap_with_spin_orbit_eV": 0.0}, "structure": {"origin_choice": 2, "cell": {"a": 4.483, "c": 9.711}, "sites": [["La", "2c", 0.25, 0.25, 0.2861], ["Bi", "2a", 0.75, 0.25, 0], ["Te", "2c", 0.25, 0.25, 0.6287]], "relaxed_in": "r²SCAN+rVV10", "starting_structure": "a calculated one from the Open Quantum Materials Database"}, "ground_state": {"method": "r²SCAN+rVV10", "program": "dft", "energy_above_hull_meV_per_atom": 0, "band_gap_eV": 0.0, "band_gap_with_spin_orbit_eV": 0.0, "magnetic_order": "none"}, "notes_on_the_results": {"notes": ["The valence and conduction bands overlap, by at least 0.28 eV.", "When HSE06 is made self-consistent with spin–orbit coupling, any gap is still under 0.05 eV.", "The remaining notes are on the crystal's structure and ground state.", "Spin–orbit coupling takes the ground state's density of states at the Fermi level from 0.14 to 0.11 per eV per atom."]}, "run_times": {"this_property": ["HSE06 single point with band energies (6 atoms, 72 k-points, bands at 11 k-points): 20 s on 16 vCPUs (AMD EPYC).", "HSE06+SOC single point with band energies (6 atoms, 72 k-points, bands at 3 k-points): 2.2 min on 16 vCPUs (AMD EPYC).", "Together these used 40 vCPU-minutes."]}}